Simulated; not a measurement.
{"formula": "Ca2BiO4", "space_group": "Pbam", "property": "plasma frequency and Fermi velocity", "method": {"name": "r²SCAN", "program": "The DFT code and BoltzTraP2 26.3.1", "known_error": "In our tests on 28 metals, its plasma frequencies missed the measured ones by 13% in the median and were mostly too high, most of all in the magnets Fe and FeSn, at 1.7 and 2.6 times the measured."}, "notes": ["BoltzTraP2 interpolated the bands from 189 irreducible k-points. The sums over the Fermi surface are at 300 K, without spin–orbit coupling. The plasma frequency is Drude's, unscreened. All electrons are taken to have one mean free path λ, which isn't calculated. Correlations that make electrons heavier are left out."], "caution": "The crystal's structure or ground state is in some doubt; see the notes after the results.", "values": {"plasma_frequency_eV": 1.88, "rms_fermi_velocity_1e5_m_per_s": 2.52, "resistivity_times_mean_free_path_1e-16_ohm_m2": 36.6, "lowest_plasma_frequency_eV": 1.43, "highest_plasma_frequency_eV": 2.37, "resistivity_times_mean_free_path_along_best_axis_1e-16_ohm_m2": 22.9, "resistivity_times_mean_free_path_along_worst_axis_1e-16_ohm_m2": 68.0}, "structure": {"cell": {"a": 5.842, "b": 9.94, "c": 3.448}, "sites": [["Ca", "4g", 0.0688, 0.3187, 0], ["Bi", "2b", 0, 0, 0.5], ["O", "4g", 0.2413, 0.0442, 0], ["O", "4h", 0.1461, 0.7949, 0.5]], "relaxed_in": "r²SCAN", "starting_structure": "a calculated one from the Alexandria database"}, "ground_state": {"method": "r²SCAN", "program": "dft", "energy_above_hull_meV_per_atom": 42, "magnetic_order": "none"}, "notes_on_the_results": {"notes": ["The plasma frequency is 2.37 eV along c, 1.71 along a and 1.43 along b, with a root mean square of 1.88.", "The resistivity times λ is 22.9 × 10⁻¹⁶ Ω m² along c, 42.5 along a and 68.0 along b, with a harmonic mean of 36.6.", "The remaining notes are on the crystal's structure and ground state.", "By the formula's charges, its Bi has a partly filled s shell, so in the real crystal those ions may split into two valences and open a gap. In our tests BaBiO₃, SrBiO₃ and BiO₂ were metals with one Bi site, but had gaps in lower forms with two."]}, "run_times": {"this_property": ["r²SCAN single point with band energies, 3 runs (14 atoms, 240 k-points): from 10 s (bands at 78 k-points) to 20 s (bands at 320 k-points) on 16 vCPUs (AMD EPYC), summing to 41 s.", "BoltzTraP2, band interpolation and Boltzmann transport, 2 runs (14 atoms, 2 bands): 2 s (78 irreducible k-points) and 3 s (189 irreducible k-points) on 4 vCPUs.", "Together these used 11 vCPU-minutes."]}}